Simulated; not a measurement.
{"formula": "Y3Ni7Si2", "space_group": "R-3m", "property": "Bader charges", "method": {"name": "r²SCAN, with Bader's analysis of the density", "program": "our DFT code", "known_error": "In our tests on over 100 crystals, our DFT code's and VASP's mean charges of an element differed by 0.01 e in the median, and by about 0.3 e at most, in perchlorates, where our DFT code's match a calculation with all the electrons."}, "notes": ["Sites are numbered by element in the order of the structure's list, and are given only where an element's atoms differ by 0.05 e or more.", "A Bader charge is not an oxidation state: in a salt it's usually smaller, and in an alloy it also counts how the atoms share the space.", "Our own script averages the atoms' charges, and gives any maximum of the density on a bond between two like atoms of a non-metal or metalloid to those atoms.", "Electrons between the atoms, as in an electride, count as an atom's unless the density has a maximum there."], "values": {"mean_charges_e": {"Y": 1.59, "Ni": -0.71, "Si": 0.1}, "charges_of_unlike_sites_e": {"Y1": 1.68, "Y2": 1.55}, "mean_basin_volumes_Å3": {"Y": 14.5, "Ni": 14.9, "Si": 12.8}}, "structure": {"cell": {"a": 5.106, "c": 23.051}, "sites": [["Y", "3a", 0, 0, 0], ["Y", "6c", 0, 0, 0.1419], ["Ni", "3b", 0, 0, 0.5], ["Ni", "18h", 0.1645, 0.8355, 0.4108], ["Si", "6c", 0, 0, 0.3318]], "relaxed_in": "r²SCAN", "starting_structure": "a calculated one from the Alexandria database"}, "ground_state": {"method": "r²SCAN", "program": "our DFT code", "energy_above_hull_meV_per_atom": 48, "magnetic_order": "none"}, "run_times": {"this_property": ["Our DFT code, r²SCAN single point with Bader charges (12 atoms, 500 k-points): 34 s on 4 vCPUs (AMD EPYC)."]}}